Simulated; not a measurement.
{"formula": "Ca5MgTe6", "space_group": "C2/m", "property": "point defect", "of": {"defect": "interstitial Ca"}, "method": {"name": "HSE06 supercell at one k-point, with the atoms held where r²SCAN+rVV10 left them after a search in PBEsol, and corrected for its size", "program": "VASP 6.6.1, with our DFT code for the band gap and the permittivities, and pydefect 0.10.1 for the correction"}, "notes": ["Charges from +2 to 0 were calculated, in a supercell of 48 atoms whose images lie 11.8 Å apart. There, at one mean-value k-point, away from Γ, VASP relaxed six defect structures with PBEsol, and then, with r²SCAN+rVV10, the best at each charge that the defect held. A relaxation stops, often at its first step in the second functional, once it is predicted to gain under 4 meV more in the first or 8 meV in the second, and that gain is counted. One that runs out of steps may have up to 50 meV left. The size correction (after Kumagai and Oba) uses a static permittivity of 13.2 to 13.5 by axis.", "The remaining notes are on the crystal's structure and ground state.", "The gap in r²SCAN+rVV10 is typically 20 to 30% too narrow, by our tests.", "With spin–orbit coupling a gap in r²SCAN+rVV10 is usually too narrow, so it needn't be nearer the real one than the gap without."], "caution": "Some of these results are doubtful; see the notes after them.", "values": {"host_band_gap_eV": 2.37, "stable_charges": [2, 1, 0], "further_charges_may_be_stable": true, "transition_levels": [{"charges": "+2/+1", "above_valence_band_eV": null, "below_conduction_band_eV": null}, {"charges": "+1/0", "above_valence_band_eV": null, "below_conduction_band_eV": null}]}, "structure": {"cell": {"a": 7.693, "b": 13.328, "c": 7.691, "beta": 109.49}, "sites": [["Ca", "2a", 0, 0, 0], ["Ca", "4g", 0, 0.3307, 0], ["Ca", "4h", 0, 0.166, 0.5], ["Mg", "2d", 0, 0.5, 0.5], ["Te", "4i", 0.2592, 0, 0.7438], ["Te", "8j", 0.2425, 0.3384, 0.7435]], "relaxed_in": "r²SCAN+rVV10", "starting_structure": "a calculated one from the Alexandria database"}, "ground_state": {"method": "r²SCAN+rVV10", "program": "our DFT code", "energy_above_hull_meV_per_atom": 21, "magnetic_order": "none"}, "repeats": [{"of": "the study of a defect in HSE06", "report": ["Where the record gives no value, any figure that this repeat has for it isn't a value either.", "Our DFT code repeated one HSE06 run for each charge that counts, on the structure that was picked from VASP's runs, with its own PAW files. Counting from the valence-band top, it has (+2/+1) at 2.19 eV (2.20 eV); (+1/0) not settled (not settled). VASP's values are in brackets. The gap, the step from the supercell's k-point to the true valence-band top and the permittivity weren't repeated. Our DFT code's orbitals weren't examined, so VASP's runs decide which states count.", "These further numbers aren't settled. By our DFT code's own states, at +2, +1 and 0, (+1/0) lies 0.02 eV inside the conduction band.", "The repeat doesn't remove any doubt that the notes give."], "run_times": {"this_calculation": ["Our DFT code, HSE06 single point, 4 runs (1 k-point): from 99 s (49 atoms) to 5.7 min (49 atoms, spin-polarised, charged cell) on 16 vCPUs (Intel Xeon), summing to 11 min.", "pydefect, finite-size charge corrections, 2 runs: 2 s each on 4 vCPUs (Intel Xeon).", "Our DFT code, r²SCAN+rVV10 single point with band energies (12 atoms, 4×4×4 k-mesh, bands at 26 k-points): 16 s on 16 vCPUs (Intel Xeon).", "Together these used 3.1 vCPU-hours."]}}], "notes_on_the_results": {"notes": ["VASP then ran HSE06 on three of the defect's structures and on the perfect cell, with the atoms held. Those are the states that were stable in r²SCAN or might become so, and the hybrid hasn't tested any other charge. The valence-band top is the perfect cell's highest level, moved by r²SCAN's step from its k-point to the true top, and the gap of 2.4 eV is HSE06's by our DFT code. These values leave out spin–orbit coupling, which narrows the ground state's gap by 0.27 eV.", "A carrier is widely spread in the hybrid. In so small a cell its exchange with itself and the size correction then make its level too deep, so that isn't settled.", "As the Fermi level rises through the gap, the defect's charge goes from +2 to +1, then 0. (+2/+1) isn't settled, and came out 2.20 eV above the valence-band top and 0.17 eV below the conduction-band bottom. (+1/0) isn't settled: at a charge of 0, a further electron may well be held like the one before it, but this method can't show by how much. It isn't known whether the defect can turn negative.", "Counting from the valence-band top, the study from r²SCAN+rVV10's energies, in the same gap, has (+2/+1) shallow, about 0.11 eV from the conduction-band bottom by a hydrogen-like model; (+1/0) shallow, about 0.028 eV from the conduction-band bottom by a hydrogen-like model.", "At a charge of +2, it has 6 Te at 3.02 to 3.37 Å and 1 Mg at 3.13 Å, and one Mg atom has moved 2.8 Å away from it. At a charge of +1, with one unpaired electron, it has 6 Te at 3.02 to 3.39 Å and 1 Mg at 3.12 Å, and one Mg atom has moved 2.8 Å away from it.", "At a charge of +1 a carrier has a wide orbital, which in so small a cell gains up to 0.09 eV too much by exchange with itself, so it may be bound that much less.", "These further numbers aren't settled. By HSE06's own states, at +2, +1 and 0, (+1/0) lies 0.03 eV inside the conduction band. The energy of so spread an electron depends on the cell. At its one k-point, the perfect crystal's lowest empty level lies 0.41 eV above the conduction-band bottom, and the electron gains up to 0.09 eV by exchange with itself.", "Only its likeliest places were calculated, so a lower one may have been missed. At a charge of +2 and +1 it has pushed one Mg so far that it may have taken that atom's site, and left that atom as the interstitial. The two may then cost less apart. Only the nearest neighbours are listed, so longer bonds may be left out."], "on_the_method": {"known_error": "This sort of defect wasn't checked systematically, but donors' levels deeper than 0.1 eV were 0.3 eV from measured ones on average, and anion vacancies' 0.5 eV."}}, "run_times": {"this_property": ["Our DFT code, r²SCAN single point, 2 runs (12 atoms): 12 s (3×3×3 k-mesh) and 20 s (5×5×5 k-mesh) on 4 vCPUs (AMD EPYC).", "Our DFT code, r²SCAN single point with band energies (12 atoms, 3×3×3 k-mesh, bands at 73 k-points): 13 s on 16 vCPUs (AMD EPYC).", "Our DFT code, r²SCAN single point with band energies, 2 runs (12 atoms, 3×3×3 k-mesh): 17 s (bands at 23 k-points) and 18 s (bands at 32 k-points) on 4 vCPUs (AMD EPYC).", "Our DFT code, HSE06 single point with band energies, 2 runs (12 atoms, 3×3×3 k-mesh): 82 s (bands at 1 k-point) and 2.7 min (bands at 3 k-points) on 16 vCPUs (AMD EPYC).", "Our DFT code, r²SCAN single point with band energies (12 atoms, 4×4×4 k-mesh, bands at 4 k-points): 11 s on 4 vCPUs (AMD EPYC).", "Our DFT code, r²SCAN DFPT Γ-point phonons, permittivity and Born charges with their ground state (12 atoms, 36 k-points, further k-points of its own for the field's response): 73 s on 16 vCPUs (AMD EPYC).", "pydefect, finite-size charge corrections, 7 runs: 2 to 3 s each on 4 vCPUs, summing to 17 s.", "Its runs, timed or not, include those on the perfect crystal, and the semilocal search for the defect's structures."]}}